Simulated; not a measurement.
{"formula": "Co2FeSe4", "space_group": "C2/m", "property": "magnetic ground state among collinear orders", "method": {"name": "r²SCAN", "program": "dft", "known_error": "On metals of V to Ni other than oxides and halides in our tests, it told rightly whether a magnet has a net moment or is an antiferromagnet in 82 of 96, made strong magnets' net moments 14% too large on average, and gave moments to 13 of 22 that have no magnetic order. Its competing phases and elements may have used any of our builds. Put on one zero, their energies agreed within 0.13 meV per atom in nine of ten, but about one magnetic run in fifty ended in another state."}, "notes": ["The moments are spins alone, and a site's is that within a sphere whose radius is about 0.4 of its atom's shortest bond.", "A label such as Se2 counts that element's sites, in the structure's order.", "Plain r²SCAN's moments in the antiferromagnetic metals that we tested were about right where the measured ones are large, but 1 to 2 μB too high where those are about 2 μB or less. Plain r²SCAN also gives moments, small or large, to many metals that have no magnetic order.", "Without a U, r²SCAN can turn an insulating sulfide or selenide with moments into a metal, as r²SCAN did GaV₄S₈ in our tests, though most such metals had no gap in HSE06 either."], "caution": "Some of these results are doubtful; see the notes after them.", "values": {"magnetic_order": "antiferromagnetic", "kind_of_order_is_decided_in_this_method": true, "net_moment_μB_per_formula_unit": 0.0, "site_moments_μB": {"Co": [0.23, -0.23], "Fe": [3.15, -3.15], "Se2": [0.05, -0.05]}, "list_of_orders": [{"order": "spins opposed in none of the Fe–Fe pairs at 3.56 Å, all at 6.19 Å and all at 6.52 Å", "energy_meV_per_magnetic_atom": -41}, {"order": "the ground state's order (spins opposed in none of the Fe–Fe pairs at 3.56 Å, none at 6.19 Å and all at 6.52 Å)", "energy_meV_per_magnetic_atom": -40}, {"order": "spins opposed in all of the Fe–Fe pairs at 3.56 Å, all at 6.19 Å and half at 6.52 Å", "energy_meV_per_magnetic_atom": -36}, {"order": "spins opposed in all of the Fe–Fe pairs at 3.56 Å, none at 6.19 Å and half at 6.52 Å", "energy_meV_per_magnetic_atom": -35}, {"order": "parallel spins", "energy_meV_per_magnetic_atom": 0}]}, "structure": {"cell": {"a": 12.783, "b": 3.553, "c": 6.175, "beta": 119.62}, "sites": [["Co", "4i", 0.2551, 0, 0.2657], ["Fe", "2a", 0, 0, 0], ["Se", "4i", 0.1377, 0, 0.4657], ["Se", "4i", 0.363, 0, 0.0329]], "relaxed_in": "r²SCAN", "starting_structure": "a calculated one from the Materials Project"}, "ground_state": {"method": "r²SCAN", "program": "dft", "energy_above_hull_meV_per_atom": 64}, "notes_on_the_results": {"notes": ["By their coarse meshes of k-points, the list's energies can be several meV off.", "Spins are parallel out to 6.17 Å, and opposed in all of the Fe–Fe pairs at 6.57 Å and in all at 6.63 Å. The spins form alternating (100) layers, 5.6 Å apart.", "This is the lowest state found from 19 collinear starts. The list's distances and energies, per Fe, are from rougher runs with fewer k-points, on the structure relaxed from parallel spins. With the two compared states relaxed and with the full k-points, this state lies 45 meV per Fe below parallel spins. The order that is lowest in the list has no final run to set against this one, so the pattern of the opposed spins is in doubt. The list leaves out further states, from −4.4 up.", "By our own fit to the orders' energies, the Fe–Fe pairs at 3.56 Å favour opposed spins, yet this order has them parallel. So a non-collinear order, which this search leaves out, may be lower."]}}